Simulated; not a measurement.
{"formula": "FeV2O4", "space_group": "Fd-3m", "property": "relaxed structure and ground state", "method": {"name": "PBE0", "program": "dft", "in_general": "The crystal is relaxed with density functional theory in a plane-wave PAW code, using PBE0, a hybrid functional with a quarter of exact exchange, with spin. DFT starts from a learned potential's guess (PET-MAD or PET-OMat) where that lies near the starting structure, and from the starting structure too where the guess goes far. A few collinear magnetic orders are tried wherever a moment survives, and the relaxation keeps the starting symmetry unless such an order lowers it. All this is at 0 K, for perfectly ordered crystals, without zero-point energy, spin–orbit coupling, a Hubbard U or long-range dispersion forces. Here r²SCAN relaxes each crystal first and searches its magnetic orders. PBE0 then relaxes it again on a coarser k-mesh, and its energy is corrected to the usual mesh by the change that r²SCAN shows between the two. In HSE06, where we tested it, that leaves an error of about 2 meV per atom in an insulator, and up to 20 in a metal. Where both functionals give a crystal no moments and a gap of over 0.15 eV, and r²SCAN shows that the coarser mesh displaces its structure, that is corrected in the same way."}, "caution": "Some of these results are doubtful; see the notes after them.", "values": {"volume_Å3_per_atom": 10.79, "density_g_per_cm3": 4.87, "formation_energy_eV_per_atom": -2.493, "band_gap_eV": 3.03, "least_direct_gap_eV": 3.1, "magnetic_order": "ferrimagnetic", "net_spin_moment_μB_per_formula_unit": 0.0, "largest_atomic_spin_moment_μB": 3.32}, "structure": {"origin_choice": 2, "cell": {"a": 8.455}, "sites": [["Fe", "8a", 0.125, 0.125, 0.125], ["V", "16d", 0.5, 0.5, 0.5], ["O", "32e", 0.2617, 0.2617, 0.2617]], "relaxed_in": "PBE0", "starting_structure": "a measured one from the Crystallography Open Database", "before_relaxation": {"space_group": "Fd-3m", "origin_choice": 2, "cell": {"a": 8.453}, "sites": [["Fe", "8a", 0.125, 0.125, 0.125], ["V", "16d", 0.5, 0.5, 0.5], ["O", "32e", 0.261, 0.261, 0.261]]}}, "measured": ["Measured at an unlisted temperature: a = 8.453 Å (Reuter et al., Zeitschrift für anorganische und allgemeine Chemie, 1969; COD 9012329). The relaxed volume is 0.1% larger. In the measured cell, the relaxed fractional coordinates put every atom within 0.01 Å of its measured place."], "notes_on_the_results": {"notes": ["Relaxed FeV₂O₄: space group Fd-3m, 14 atoms in the primitive cell, 10.79 Å³ per atom, 4.87 g/cm³", "Neighbours: Fe has 4 O at 2.00 Å [FeO₄ tetrahedron]. V has 6 O at 2.02 Å [VO₆ octahedron, angles 84 to 96°]. O has 1 Fe at 2.00 Å and 3 V at 2.02 Å. The shortest V–V distance is 2.99 Å, Fe–V 3.51 Å and Fe–Fe 3.66 Å.", "Formation energy: −2.493 eV per atom, from ferromagnetic bcc Fe (space group Im-3m), bcc V (space group Im-3m, ferromagnetic in the lowest state that our search found in PBE0, unlike the real metal) and O₂ molecules.", "Magnetism: undecided, since the states that were compared may fill their orbitals differently. The results here are for the one that ends lowest, which is ferrimagnetic, with no net moment. That doubt is from r²SCAN's search. Spins are parallel out to 2.99 Å, and opposed in all of the Fe–V pairs at 3.51 Å and in none of the Fe–Fe pairs at 3.66 Å. The moments within atomic spheres, whose radii are about 0.4 of each atom's shortest bond and so grow with it, are Fe 3.32, V −1.53 μB. r²SCAN searched the magnetic orders from 20 collinear starts. PBE0 ran three states with opposed spins, and at least the lowest was then relaxed in it, as were parallel spins. In PBE0 it lies 43 meV per Fe or V atom below them. This order was started from the structure to which parallel spins had relaxed.", "This state strains the crystal by up to 2.6% and shifts atoms by up to 0.08 Å, which is averaged out in the structure above. Before that averaging, V has 6 O (2 at 2.00, 2 at 2.01 and 2 at 2.06 Å). With that distortion the space group is C2/c. It comes from an order of the d orbitals, and not from the spins. Parallel spins have it too, and reached it from a start whose orbitals a U had ordered, though no U is in the results.", "PBE0 began from r²SCAN's result, and ran on a coarser k-mesh. r²SCAN makes this crystal a metal, unlike PBE0, so it can't correct the energy for that mesh, which may leave it off by a few meV per atom.", "r²SCAN had relaxed the crystal to 10.49 Å³ per atom.", "Band gap (PBE0): 3.03 eV, indirect, from a point near k = (0.96, 0.23, 0.08) to Γ. Both edges belong to the spin of the negative moments. The least direct gap within one spin is 3.10 eV, at a point near k = (0.8, 0.4, 0). Here k is in the reciprocal axes of the conventional cell. On this structure r²SCAN has no gap."]}, "run_times": {"this_calculation": ["r²SCAN single point, 13 runs (spin-polarised): from 13 s (14 atoms, 128 k-points, light settings) to 91 s (28 atoms, 64 k-points, light settings) on 4 vCPUs, summing to 7.8 min.", "r²SCAN relaxation (14 atoms, 6×6×6 k-mesh, spin-polarised, 6 steps): 25 s on 16 vCPUs (AMD EPYC).", "r²SCAN single point, 20 runs (14 atoms): from 6 s (5×5×5 k-mesh, light settings) to 2.7 min (600 k-points, spin-polarised) on 4 vCPUs, summing to 9.6 min.", "r²SCAN single point, 5 runs (spin-polarised): from 12 s (28 atoms, 64 k-points, light settings) to 19 s (14 atoms, 600 k-points) on 16 vCPUs (AMD EPYC), summing to 70 s.", "r²SCAN relaxation, 5 runs (14 atoms, spin-polarised): from 8 s (7×7×7 k-mesh, 5 steps) to 28 s (245 k-points, 9 steps) on 16 vCPUs, summing to 91 s.", "PBE0 single point, 5 runs (14 atoms, spin-polarised): from 48 s to 4.1 min (both of those: 4×4×4 k-mesh) on 16 vCPUs, summing to 10 min.", "PBEsol+U single point, 3 runs (14 atoms, 16 k-points, spin-polarised): 7 to 20 s each on 4 vCPUs, summing to 35 s.", "PBEsol+U search for the lowest filling of the orbitals, 2 runs (14 atoms, 16 k-points, spin-polarised, light settings): 50 s to 3.0 min each on 4 vCPUs (Intel Xeon).", "PBE0 single point, 2 runs (14 atoms, 4×4×4 k-mesh, spin-polarised): 85 s to 6.9 min each on 16 vCPUs (AMD EPYC).", "PBEsol+U single point (14 atoms, 16 k-points, spin-polarised): 26 s on 4 vCPUs (Intel Xeon).", "PBE0 relaxation (14 atoms, 4×4×4 k-mesh, spin-polarised, 8 steps): 60 min on 16 vCPUs (Intel Xeon).", "PBE0 relaxation, 2 runs (14 atoms, 4×4×4 k-mesh, spin-polarised, 6 steps): 2.1 to 4.2 min each on 16 vCPUs.", "r²SCAN single point with band energies (14 atoms, 600 k-points, bands at 400 k-points, spin-polarised): 2.5 min on 16 vCPUs (Intel Xeon).", "r²SCAN single point with band energies (14 atoms, 600 k-points, bands at 5 k-points, spin-polarised): 2.6 min on 4 vCPUs (Intel Xeon).", "PBE0 single point with band energies (14 atoms, 5×5×5 k-mesh, bands at 6 k-points, spin-polarised): 2.7 min on 16 vCPUs (Intel Xeon).", "Together these used 26 vCPU-hours."]}}